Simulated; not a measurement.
{"formula": "CdF2", "space_group": "Fm-3m", "property": "the optical frequencies, with the atoms that move in each", "method": {"name": "lattice dynamics at Γ, starting from the crystal as relaxed in RPBE", "program": "our DFT code", "run_in": "RPBE", "as_run": ["Our DFT code calculated the vibrations at Γ by perturbation theory in RPBE, for the relaxed crystal."], "in_general": "The harmonic frequencies at the zone centre of the primitive cell are calculated in the ground state's own method and magnetic order, for a metal or an insulator. They leave out the longitudinal shift, anharmonicity and the rest of the zone, so they can't show that a crystal is stable. Against 15 or more crystals' measurements, r²SCAN's and HSE06's highest frequency was typically 2 or 3% off, more if soft. Our DFT code gives the force constants, or VASP the forces on displaced atoms, from which our own scripts take them. The scripts impose the crystal's symmetry and the acoustic sum rule, and find the modes."}, "notes": ["Our DFT code calculated the vibrations at Γ by perturbation theory in RPBE, for the relaxed crystal."], "values": {"lowest_optical_vibration_at_Γ_in_cm⁻¹": 168, "highest_vibration_at_Γ_without_the_longitudinal_shift_in_cm⁻¹": 268}, "structure": {"cell": {"a": 5.574}, "sites": [["Cd", "4a", 0, 0, 0], ["F", "8c", 0.25, 0.25, 0.25]], "relaxed_in": "RPBE", "starting_structure": "a measured one from the Crystallography Open Database"}, "notes_on_the_results": {"notes": ["Optical vibrations at Γ in cm⁻¹, each with the element that has the largest share of its kinetic energy: 168 (×3, 75% F), 268 (×3, 100% F). In a polar crystal these are the transverse frequencies.", "Each element's frequency in cm⁻¹, if one of its atoms moved in every primitive cell, all in step, with the other atoms held, as a root mean square over sites and directions: Cd 84 and F 216. That leaves out the forces between an atom and its own copies, the nearest 3.9 Å away, so an atom that moved alone could be far faster. The root mean square of all the frequencies at Γ, with the three acoustic ones as zero, is 183 cm⁻¹."]}, "run_times": {"this_calculation": ["Our DFT code, RPBE DFPT Γ-point phonons with their ground state (3 atoms, 6×6×6 k-mesh): 2 s on 4 vCPUs (Intel Xeon)."]}}